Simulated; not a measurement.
{"material": "amorphous Al₀.₇Sc₀.₃O₁.₅ on 4H-SiC", "family": "amorphous insulators on GaN and silicon carbide", "design": {"channel": "4H-SiC", "host": "Al", "guest": "Sc", "share": 0.3, "nitrogen": 0}, "what": "band alignment of amorphous Al₀.₇Sc₀.₃O₁.₅ on 4H-SiC(0001)", "method": "The line-up is the mean of 10 stacks in r²SCAN, and the insulator's edges are the median of 6 vibrating cells in dielectric-dependent PBE0. All were quenched with the learned potential PET-MAD. The channel's edges are HSE06's, with spin–orbit coupling. The code is our DFT code, but for the channel's lattice and spin–orbit shift and the permittivity, which are VASP's. The interfaces are abrupt, with no interlayer. A stack has a gap if r²SCAN gives it over 0.3 eV at its one k-point. The others are averaged in, and the barriers are unsound if they are the majority. VASP is version 6.6.1, in our patched build r9 for the channel, and our patched build r10 for the permittivity. Stacks and cells of the glass are tested by their structures, with limits of our own, and those that fail are left out of the means. A stack fails if no chain of bonds leads through its insulator, if it holds a molecule of N₂, or if it partly crystallised. A cell of the glass fails for either of the last two reasons, and also counts as partly crystallised if neighbouring cations' bond-order vectors q₆ overlap by over 0.5 on average. One with a bond between two anions is also run in r²SCAN on 2×2×2 k-points, and fails unless it has a gap of at least 0.5 eV there. Any that fail several tests are counted under only one. The method's own check against measurements was made without these tests. In 1 of the 6 cells of the glass that count, the relaxation stopped with a force of over 0.1 eV/Å left. The largest is 0.20 eV/Å. PET-MAD gives forces in two ways, as the gradient of its energy and by a quicker direct prediction, which needn't agree with it. The glass alone was quenched with the gradient. The stacks, and the glasses in the method's own check against measurements, were quenched with the direct forces. On average, the middles of the stacks' films are 85% as dense as the glass. The optical permittivity is from r²SCAN in VASP.", "check_against_measurements": {"summary": "Barriers for holes were compared with 18 photoemission values from three groups, mostly of simple oxides on GaN. A change of insulator within one group's values was 0.63 eV off, against 1.03 eV for predicting no change, but among the metal oxides alone it was hardly better than predicting no change. Barriers for electrons failed the same check (1.6 eV off, no better than no change), and oxynitrides, the interface's own dipole and the other properties are unchecked.", "properties": {"barrier for holes": {"bar": "missed, with an error in a change of 0.63 eV, where 0.5 was allowed and predicting no change gives 1.03", "least_change_taken_as_resolved": "0.65 eV"}}, "failed": {"barrier for electrons": "an error in a change of 1.63 eV, against a bar of 0.50 and 1.60 for predicting no change"}}, "known_limit": "Against 12 measured cases on GaN and SiC, ten of this method's conduction edges were within about 0.8 eV, as often high as low. MgO's was about 3 eV too low, and that of an oxide of Al and Ti 1.5 eV too high. So a change in the barrier for electrons between insulators was no better than predicting none.", "caveats": ["By our own rule, a cell is partly crystallised if its cations' strongest Bragg peak is over half a perfect crystal's. Glassy ones have 0.15 to 0.4 of it, and some lie between.", "The hybrid's gaps of these glasses can miss those of real films by about 2 eV either way. Silica's is 9.9 eV against a measured 8.9 (Afanas'ev and Stesmans, 2000), and MgO's barriers on GaN are 2.3 eV for holes and 0.1 for electrons, against a measured 1.2 and 2.8 (Supardan and colleagues, 2019)."], "against_photoemission": "This very pair wasn't compared. In the check's Al₂O₃ on 4H-SiC, the insulator's conduction edge over the channel's valence edge is 0.82 eV below one group's measured value, and the barrier for holes is 0.71 eV above one group's measured value. This design may miss by another amount.", "percent_of_stacks_with_a_gap": 100.0, "channel_gap_ev": 3.137, "values": {"electron_barrier_ev": 1.171, "hole_barrier_ev": 2.418, "insulator_gap_ev": 6.726, "density_g_cm3": 3.174, "optical_permittivity": 3.107}, "standard_errors_of_sampling": {"electron_barrier_ev": 0.117, "hole_barrier_ev": 0.128, "insulator_gap_ev": 0.132, "density_g_cm3": 0.047, "optical_permittivity": 0.043}, "tests_of_the_structures": {"stacks": {"calculated": 10, "passed": 10}, "cells_of_the_glass": {"calculated": 6, "passed": 6}}, "definitions": "The barrier for holes is the channel's valence edge less the insulator's, and that for electrons is the insulator's conduction edge less the channel's. By our own rule, the glass's valence edge passes over one filled level for every 20 anions, which in oxides usually puts it 0.2 to 0.7 eV under the highest, and with nitrogen can put it further. Its conduction edge passes over up to as many empty levels that are spread over fewer than ten atoms.", "run_times": ["r²SCAN and HSE06 on the channel's crystal in our DFT code (8 atoms): 8 s on 16 vCPUs (Intel Xeon).", "melt and quench of the insulator on the channel with PET-MAD, 10 runs (290 atoms): 690 to 1,707 s each on 16 vCPUs (AMD EPYC, Intel Xeon).", "r²SCAN relaxation of the stack in our DFT code, 10 runs (386 atoms): 160 to 316 s each on 16 vCPUs (AMD EPYC, Intel Xeon).", "melt, quench and vibrations of the glass with PET-MAD, on its energy's gradient, 6 runs (115 atoms): 3,943 to 4,009 s each on 4 vCPUs (AMD EPYC).", "r²SCAN relaxation of the glass in our DFT code, 6 runs (115 atoms): 74 to 357 s each on 16 vCPUs (AMD EPYC, Intel Xeon).", "levels of the glass in our DFT code, once with HSE06 and twice with dielectric-dependent PBE0, 6 runs (115 atoms): 177 to 557 s each on 16 vCPUs (AMD EPYC, Intel Xeon)."]}